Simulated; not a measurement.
{"formula": "NaErO2", "space_group": "C2/c", "property": "point defect", "of": {"defect": "Er on Na's site", "site": ["Na", "4e", 0, 0.8198, 0.25]}, "method": {"name": "HSE06 supercell at one k-point, with the atoms held where r²SCAN left them after a search in PBEsol, and corrected for its size, with the 4f electrons of Er held in the core, as many as Er³⁺ has", "program": "VASP 6.6.1, with our DFT code for the band gap and the permittivities, and pydefect 0.10.1 for the correction", "known_error": "This sort of defect wasn't checked systematically, but donors' levels deeper than 0.1 eV were 0.3 eV from measured ones on average, and anion vacancies' 0.5 eV; any level at which the 4f shell of Er gains or loses an electron is missing, and so is any charge that needs one."}, "notes": ["Only the nearest neighbours are listed, so longer bonds may be left out.", "The remaining notes are on the crystal's structure and ground state.", "Er is calculated as trivalent, with its 4f electrons held in the core, so their moment and levels are left out. Its PAW file is pslibrary's, regenerated with an added f projector that was set by agreement with VASP.", "The gap in r²SCAN is usually too narrow, but the 4f levels that are left out, above all Pr's and Tb's, can really lie inside a wide gap, and make the real one narrower still."], "caution": "Some of these results are doubtful; see the notes after them.", "structure": {"cell": {"a": 6.565, "b": 13.037, "c": 5.847, "beta": 122.92}, "sites": [["Na", "4e", 0, 0.0557, 0.25], ["Na", "4e", 0, 0.8198, 0.25], ["Er", "4e", 0, 0.3067, 0.25], ["Er", "4e", 0, 0.5672, 0.25], ["O", "8f", 0.2056, 0.4365, 0.2082], ["O", "8f", 0.2296, 0.3119, 0.7099]], "relaxed_in": "r²SCAN", "starting_structure": "a measured one from the Crystallography Open Database"}, "values": {"host_band_gap_eV": 5.87, "stable_charges": null, "transition_levels": [{"charges": "+2/0", "above_valence_band_eV": null, "below_conduction_band_eV": null}]}, "ground_state": {"method": "r²SCAN", "program": "our DFT code", "energy_above_hull_meV_per_atom": 0, "magnetic_order_without_4f_moments": "none"}, "notes_on_the_results": {"notes": ["Charges from +2 to −4 were calculated, in a supercell of 64 atoms whose images lie 9.8 Å apart. There, at one mean-value k-point, away from Γ, VASP relaxed 29 defect structures with PBEsol, and then, with r²SCAN, the best at each charge that the defect held. A relaxation stops, often at its first step in the second functional, once it is predicted to gain under 4 meV more in the first or 8 meV in the second, and that gain is counted. One that runs out of steps may have up to 50 meV left. The size correction (after Kumagai and Oba) uses a static permittivity of 10.8 to 19.1 by axis. Of two sites it is on the one that is lowest at a charge of +2, by 0.09 eV in PBEsol. Its other charges were started only there, and on another site its levels may differ.", "VASP then ran HSE06 on four of the defect's structures and on the perfect cell, with the atoms held. Those are the states that were stable in r²SCAN or might become so, and the hybrid hasn't tested any other charge. The valence-band top is the perfect cell's highest level, moved by r²SCAN's step from its k-point to the true top, and the gap of 5.9 eV is HSE06's by our DFT code. The 4f electrons of Er are held in the core, so any band edge, level or trapping that they would bring is left out.", "As the Fermi level rises through the gap, the defect's charge seems to go from +2 to 0. (+2/0) isn't settled: at a charge of +1, the search for a trapped electron found only one that has at most a quarter of its orbital on any one atom, and whose depth this method can't give. Such a carrier can still be a small polaron that one atom shares with its neighbours. By r²SCAN or r²SCAN+rVV10, with the self-interaction taken out, most that we examined had over two thirds of their orbital on seven atoms. Whatever that state's energy, the charges +2 and 0 cross 5.48 eV above the valence-band top and 0.39 eV below the conduction-band bottom. The charge of 0 may not be stable at all, since the state at a charge of +1 may lie lower. No negative state was found to be stable in the gap (though the crossing (0/−1) lies only 0.06 eV inside the conduction band).", "Counting from the valence-band top, the study from r²SCAN's energies, in the same gap, has (+2/0) unsettled at 5.40 eV; (0/−1) at 5.87 eV. Not all of that study's levels are settled.", "At a charge of +2, it has 6 O at 2.22 to 2.47 Å, where Na had 6 O at 2.37 to 2.65 Å. At a charge of 0, it has 6 O at 2.24 to 2.71 Å, where Na had 6 O at 2.37 to 2.65 Å.", "In r²SCAN another spin lay about as low at a charge of 0. The hybrid wasn't run with that spin, so such a charge may be more stable than it seems here.", "HSE06 often makes so wide a gap too narrow, by a few tenths of an eV or, in the widest, by over 2 eV, so levels may lie further from one edge or both than is given, and one just inside the true gap may be missed."]}, "run_times": {"this_property": ["Our DFT code, r²SCAN single point (16 atoms, 48 k-points): 14 s on 4 vCPUs (AMD EPYC).", "Our DFT code, HSE06 single point with band energies (16 atoms, 36 k-points, bands at 2 k-points): 74 s on 16 vCPUs (AMD EPYC).", "Our DFT code, r²SCAN single point with band energies (16 atoms, 90 k-points, bands at 4 k-points): 19 s on 4 vCPUs (AMD EPYC).", "Our DFT code, r²SCAN DFPT Γ-point phonons, permittivity and Born charges with their ground state (16 atoms, 48 k-points, 576-point k-mesh for the field's response in a reduced basis): 6.7 min on 16 vCPUs (AMD EPYC).", "pydefect, finite-size charge corrections, 39 runs: 2 to 4 s each on 4 vCPUs, summing to 84 s.", "Its runs, timed or not, include those on the perfect crystal, and the semilocal search for the defect's structures."]}}